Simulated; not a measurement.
{"formula": "TaMnSi", "space_group": "Amm2", "property": "magnetic ground state among collinear orders", "method": {"name": "r²SCAN", "program": "dft", "known_error": "On metals of V to Ni other than oxides and halides in our tests, it told rightly whether a magnet has a net moment or is an antiferromagnet in 82 of 96, made strong magnets' net moments 14% too large on average, and gave moments to 13 of 22 that have no magnetic order. Its competing phases and elements may have used one too. Put on one zero, their energies agreed within 0.13 meV per atom in nine of ten, but about one magnetic run in fifty ended in another state."}, "notes": ["The moments are spins alone, and a site's is that within a sphere whose radius is about 0.4 of its atom's shortest bond.", "A label such as Ta2 counts that element's sites, in the structure's order.", "The values with spin–orbit coupling rest on a further run, with no atom moved and the spins started along c. All the others leave it out.", "r²SCAN can give a metal moments that are too large, or that the real one lacks, and can choose the wrong order."], "caution": "Some of these results are doubtful; see the notes after them.", "values": {"magnetic_order": "antiferromagnetic", "kind_of_order_is_decided_in_this_method": true, "net_moment_μB_per_formula_unit": 0.0, "site_moments_μB": {"Ta2": [0.06, -0.06], "Mn1": [2.55, -2.55], "Mn2": [2.56, -2.56], "Si1": [0.04, -0.04]}, "with_spin_orbit": {"sizes_of_spin_moments_μB": {"Mn": 2.55}}, "without_it_on_the_same_k_points": {"sizes_of_spin_moments_μB": {"Mn": 2.56}}, "list_of_orders": [{"order": "the ground state's order (spins opposed in all of the Mn1–Mn2 pairs at 2.75 Å, none of the Mn1–Mn1 pairs at 3.62 Å and half of the Mn1–Mn2 pairs at 4.26 Å)", "energy_meV_per_magnetic_atom": -119}, {"order": "spins opposed in half of the Mn1–Mn2 pairs at 2.75 Å, none of the Mn1–Mn1 pairs at 3.62 Å and half of the Mn1–Mn2 pairs at 4.26 Å", "energy_meV_per_magnetic_atom": -111}, {"order": "spins opposed in all of the Mn1–Mn2 pairs at 2.75 Å, none of the Mn1–Mn1 pairs at 3.62 Å and all of the Mn1–Mn2 pairs at 4.26 Å", "energy_meV_per_magnetic_atom": -111}, {"order": "parallel spins", "energy_meV_per_magnetic_atom": 0}]}, "structure": {"cell": {"a": 3.516, "b": 11.162, "c": 6.441}, "sites": [["Ta", "2a", 0, 0, 0], ["Ta", "4d", 0, 0.2049, 0.3804], ["Mn", "2b", 0.5, 0, 0.3368], ["Mn", "4e", 0.5, 0.1253, 0.7103], ["Si", "2a", 0, 0, 0.5883], ["Si", "4e", 0.5, 0.1669, 0.0848]], "relaxed_in": "r²SCAN", "starting_structure": "a calculated one from the Materials Project"}, "ground_state": {"method": "r²SCAN", "program": "dft", "energy_above_hull_meV_per_atom": 24}, "notes_on_the_results": {"notes": ["By their coarse meshes of k-points, the list's energies can be several meV off.", "The crystal's structure is within 0.1 Å of space group P-62m.", "The crystal's relaxation began in space group Ima2 with 18 atoms in the primitive cell, and ended within 0.03 Å of the higher symmetry of space group Amm2.", "The crystal lies 24 meV per atom above another structure of this formula, one built by analogy with a form of TaFeSi, in space group Pnma.", "Spins are opposed in all of the Mn1–Mn2 pairs at 2.78 Å and in none of the Mn2–Mn2 pairs at 2.80 Å. The spins form alternating (010) layers, 1.4 to 2.8 Å apart.", "This is the lowest state found from 20 collinear starts. The list's distances and energies, per Mn, are from rougher runs with fewer k-points, on the structure relaxed from parallel spins. With the two compared states relaxed and with the full k-points, this state lies 138 meV per Mn below parallel spins. The list leaves out further states, from −100 up.", "By our own fit to the orders' energies, the couplings compete. So a non-collinear order, which this search leaves out, may be lower."]}}